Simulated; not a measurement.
{"formula": "EuMoO4F", "space_group": "P2_1/c", "property": "vacancy", "of": {"defect": "Mo vacancy", "charge": 0}, "method": {"name": "r²SCAN supercell, relaxed in a fixed cell", "program": "dft", "known_error": "In 25 pure metals the vacancy's energy was 0.3 eV from the measured one on average and up to 1.1 eV off, and five vacancies other than O's in compounds with a gap were 0.2 to 1.1 eV too low; no alloy or metallic compound was checked, and of magnetic compounds only two oxides, whose O vacancies were 0.3 and 0.9 eV too high."}, "notes": ["It is in a ferromagnetic supercell of 84 atoms that repeats every 10.1 Å.", "Without a U, a semilocal functional misjudges the 4f shell of Eu. So a vacancy that changes the number of 4f electrons may be 1 eV or more off, and in an oxide one that adds to them is probably too cheap.", "In the compound the chemical potential of Mo is at most its element's, and wherever it is lower, the vacancy costs less by as much.", "This functional tends to spread electrons that may really be localised, with a distortion and a deep level, and no starting structure was made to localise a single one.", "Only the neutral defect was calculated, though in a crystal with a gap a charged one may cost less.", "The remaining notes are on the crystal's structure and ground state.", "r²SCAN puts Eu's filled 4f levels too high, which narrows the gap of a compound of divalent Eu or closes it, and its volume can be 5% too small. It also binds trivalent Eu too weakly, by about 0.6 eV for each Eu atom beyond its usual error, in our test against measurement.", "Beside the open 4f shell of trivalent Ce, Eu or Yb, the gap in r²SCAN usually opens at the 4f levels, and was 4 to 8 times too narrow in our tests on five oxides.", "r²SCAN can choose the wrong magnetic order, or give one to a crystal that really has none."], "caution": "The crystal's structure or ground state is in some doubt; see the notes after the results.", "values": {"formation_energy_with_its_atom_put_in_its_element_eV": 8.95, "the_same_with_no_atom_moved_eV": 18.07, "element_as": "bcc Mo (space group Im-3m)", "change_of_net_moment_muB": 6.0}, "structure": {"cell": {"a": 5.287, "b": 12.452, "c": 6.737, "beta": 112.89}, "sites": [["Eu", "4e", 0.1373, 0.0541, 0.2982], ["Mo", "4e", 0.424, 0.1423, 0.8699], ["O", "4e", 0.2039, 0.0636, 0.9638], ["O", "4e", 0.2673, 0.6558, 0.411], ["O", "4e", 0.3047, 0.2275, 0.2896], ["O", "4e", 0.4969, 0.071, 0.6648], ["F", "4e", 0.0387, 0.5985, 0.9554]], "relaxed_in": "r²SCAN", "starting_structure": "a calculated one from the Materials Project"}, "ground_state": {"method": "r²SCAN", "program": "dft", "energy_above_hull_meV_per_atom": 0, "magnetic_order": "ferromagnetic", "kind_of_order_is_decided_in_this_method": false}, "notes_on_the_results": {"notes": ["Relaxing moves the nearest atoms: 4 O by 0.07 to 0.39 Å inwards. That counts only the distance from the site, and the whole move is up to 1.41 Å. The distances that shorten by 0.4 Å or more, to under 3.6 Å, are 1 O–O from 2.99 to 1.20 Å, 1 O–O from 2.84 to 1.21 Å, 1 Eu–O from 4.72 to 3.56 Å, 1 Mo–O from 4.03 to 3.57 Å, 1 O–O from 3.41 to 2.71 Å, 1 O–O from 3.73 to 2.85 Å and 7 more, which may include new bonds.", "The crystal's gap in r²SCAN is 0.78 eV, and the vacancy leaves 36.0 electrons in it, about 0.5 eV above the valence band, and 2.0 electrons in the conduction band or near it. Further filled levels lie up to about 0.1 eV above the valence band. Electrons or holes crowd the band of so small a cell, and an estimate of that, 1.19 eV, has been taken off the energy. Even so, the vacancy's energy can lie 0.5 eV from a lone one's.", "A learned potential (PET-OMat) gave DFT its first guess. It also pushed the atoms around this vacancy to look for other minima, and the lowest that it reached in that way led DFT to the form that counts. Such a search can miss a still lower one. Ten further starting structures for DFT had a new bond or two between the vacancy's anions, or one anion moved into the empty site. Those gave no clearly lower form. Also relaxed: the same site from a starting structure with bonded anions, 0.28 eV higher (its largest move is O's 2.26 Å, its shortest new contact is O–O at 1.21 Å and its highest filled level lies about 1.3 eV above the valence band); the same site from a starting structure with bonded anions, 0.39 eV higher (its largest move is O's 1.58 Å, its shortest new contact is O–O at 1.20 Å and its highest filled level lies about 1.3 eV above the valence band); the same site from a starting structure with an anion in the empty site, 3.09 eV higher (its largest move is O's 1.83 Å, its shortest new contact is O–O at 1.27 Å and its highest filled level lies about 0.8 eV above the valence band); the same site from a starting structure with an anion in the empty site, 3.14 eV higher; the same site from a starting structure with an anion in the empty site, 3.25 eV higher; the same site from a starting structure with an anion in the empty site, 3.36 eV higher; the same site from a starting structure with bonded anions, 3.57 eV higher; the same site from a starting structure with bonded anions, 4.06 eV higher; the same site from a starting structure with bonded anions, 4.19 eV higher; the same site from the undistorted crystal, 4.32 eV higher; the same site from a starting structure with bonded anions, 4.33 eV higher.", "The remaining notes are on the crystal's structure and ground state.", "Its Eu has a moment of about 6 μB, which marks it as trivalent, or nearly so. The real trivalent ion has no moment in its ground state, since its orbital moment, which is left out here, cancels its spin. r²SCAN also puts its one empty majority-spin 4f level at or just above the Fermi level, which closes any real gap or makes it far too narrow.", "The magnetic order is undecided, since the lowest states are too close to rank with confidence.", "The gap depends on the order: in r²SCAN and on the same k-points, another state, with opposed spins and no net moment, has a gap that is 0.09 eV wider."]}, "run_times": {"this_property": ["The learned potential PET-OMat, relaxations of a supercell with a vacancy (83 atoms, 1 defect position): 3.5 min on 16 vCPUs (AMD EPYC).", "r²SCAN relaxation in a fixed cell, 18 runs (8 k-points, spin-polarised): from 1.8 min (83 atoms, 5 steps) to 12 min (83 atoms, 22 steps) on 16 vCPUs, summing to 89 min.", "r²SCAN single point, 16 runs (spin-polarised): from 18 s (28 atoms, 24 k-points) to 5.4 min (83 atoms, 36 k-points) on 16 vCPUs (AMD EPYC), summing to 29 min.", "Together these used 32 vCPU-hours.", "Its runs, timed or not, include those on the perfect crystal, but not any shared ones behind its element's energy."]}}